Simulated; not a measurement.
{"formula": "KNBr", "space_group": "C2/m", "property": "effective masses", "method": {"name": "r²SCAN+rVV10 without spin–orbit coupling or phonons, as the bare bands' conductivity masses, averaged over each edge's carriers at 300 K", "program": "The DFT code and BoltzTraP2 26.3.1"}, "notes": ["A carrier's mass is the harmonic mean over directions.", "The distance to the next band is the least at one k-point, among the states within 0.1 eV of the edge.", "Coordinates of k are in the reciprocal axes of the conventional cell.", "The remaining notes are on the crystal's structure and ground state.", "The gap in r²SCAN+rVV10 is typically 20 to 30% too narrow, by our tests."], "caution": "Some of these results are doubtful; see the notes after them.", "structure": {"cell": {"a": 9.584, "b": 5.893, "c": 6.536, "beta": 91.12}, "sites": [["K", "4i", 0.1741, 0, 0.251], ["N", "4i", 0.4531, 0, 0.4508], ["Br", "4i", 0.1685, 0, 0.7573]], "relaxed_in": "r²SCAN+rVV10", "starting_structure": "a calculated one from the Open Quantum Materials Database"}, "values": {"electron_mass_mₑ": 4.5, "electron_masses_by_direction_mₑ": {"at 17° from c": 2.4, "at 17° from the normal to the bc plane": 7.1, "along b": 10}, "electron_density_of_states_mass_mₑ": 6.4, "effective_density_of_conduction_states_at_300_K_per_cm3": 4e+20, "conduction_bottom_at": "near k = (0, 0.65, 0)", "distance_to_the_next_conduction_band_eV": 0.13, "hole_mass_mₑ": 2.6, "hole_masses_by_direction_mₑ": {"normal to the ab plane": 1.3, "along b": 4.7, "along a": 5.7}, "hole_density_of_states_mass_mₑ": 2.8, "effective_density_of_valence_states_at_300_K_per_cm3": 1.1e+20, "valence_top_at": "Γ", "distance_to_the_next_valence_band_eV": 0.07}, "ground_state": {"method": "r²SCAN+rVV10", "program": "dft", "energy_above_hull_meV_per_atom": 53, "magnetic_order": "none"}, "notes_on_the_results": {"on_the_method": {"known_error": "We have no test on bands as narrow as its electrons', whose masses depend strongly on the functional, and whose real carriers often hop as small polarons, while in our tests the holes' masses of nine semiconductors were 13% off HSE06's."}}, "run_times": {"this_property": ["r²SCAN+rVV10 single point with band energies, 2 runs (6 atoms, 48 k-points): 6 s (bands at 1 k-point) and 12 s (bands at 86 k-points) on 4 vCPUs (Intel Xeon).", "r²SCAN+rVV10 single point with band energies, 4 runs (6 atoms, 48 k-points): from 4 s (bands at 162 k-points) to 8 s (bands at 320 k-points) on 16 vCPUs (Intel Xeon), summing to 22 s.", "BoltzTraP2, band interpolation and Boltzmann transport (6 atoms, 8 bands, 508 irreducible k-points): 9 s on 4 vCPUs (Intel Xeon).", "Together these used 7.7 vCPU-minutes."]}}